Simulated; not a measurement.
{"material": "amorphous SiO₂/largely crystalline HfO₂ with an oxide layer of 50% Gd and 50% Sm", "family": "dipole layers between amorphous silica and largely crystalline hafnia", "design": {"dopant": "Sm", "codopant": "Gd", "share": 50}, "added_cations_1e14_per_cm2": {"Gd": 3.63, "Sm": 3.63}, "method": "Learned potentials made this structure. NEP89 quenched the two films, and PET-MAD relaxed them, and then, with every mass set to 25 u, melted the middle of the stack at 5000 K, held it at 3200 K for 4.5 ps, cooled it to 1400 K in 9 ps and then to 100 K, and relaxed it. r²SCAN in VASP at 420 eV (PAW, Γ point, dipole correction) then relaxed it for up to 12 steps, towards 0.12 eV/Å. Atoms tagged 0 stayed where the potentials put them, and those tagged 2 moved as one body. A threshold shift is the vacuum step of a blank, which is the same stack with a layer of HfO₂, less this stack's. The learned potential is poor for open 4f shells, so it melted Y in place of Gd, and only the DFT relaxation tells the two apart. There Gd is trivalent, with its 4f electrons held in the core, so their levels are left out of the gap. The learned potential is poor for open 4f shells, so it melted Y in place of Sm, and only the DFT relaxation tells the two apart. There Sm is trivalent, with its 4f electrons held in the core, so their levels are left out of the gap. Our DFT code has no PAW file of Eu, Gd or Yb with 4f in the core, so VASP calculated these cells. The undoped ones are our DFT code's.", "check_against_measurements": "This method missed its check: for six elements, differences between mean shifts were 0.32 V off, where 0.25 was allowed and predicting no change gives 0.44. That supports a large change's direction, and not its size. The other quantities are unchecked. Measured with Gd alone, in other stacks: about −0.35 V from a cap of unknown dose, though +0.11 V without the gate's silicon overlayer (Caraveo-Frescas et al., Applied Physics Letters, 2012). No measured shift was compared for Sm.", "limits": "There is no silicon channel, gate metal or fixed charge, and the layer was put at the interface by hand. The potentials have no explicit long-range electrostatics. PET-MAD's energies favour large dipoles more than r²SCAN's do, so it probably exaggerates differences between layers. The slab's free faces can set its gap. The melt's height is fixed by an assumed volume for each oxide, which the added thickness mostly repeats.", "note": "This is one small glass. Its step scatters from glass to glass by 0.6 to 1.2 V, depending on the layer, so only the mean of many is a prediction. A state's shares are of its weight inside VASP's PAW spheres, and another division would give other shares.", "caution": "Some of these results are doubtful; see the notes after them.", "zero_of_the_shifts": "The blank only adds HfO₂ to HfO₂, which should shift nothing, yet its vacuum step lies 0.26 ± 0.05 V from that of the stack with no layer, for an unknown cause. So the zero of these shifts is unsure by about that much, and those from the blank were mostly more negative than the measured ones.", "threshold_shift_of_all_cells_V": {"mean": -0.564, "standard_error": 0.083, "cells": 127, "mean_from_the_stack_with_no_layer": -0.296}, "r2SCAN": {"vacuum_step_hafnia_less_silica_eV": -0.753, "slab_gap_eV": 3.754, "highest_filled_state_shares": {"O": 0.94, "Si": 0.0, "Hf": 0.06, "Gd": 0.0, "Sm": 0.0}, "lowest_empty_state_shares": {"O": 0.15, "Si": 0.0, "Hf": 0.8, "Gd": 0.04, "Sm": 0.0}, "threshold_shift_V": -0.537, "largest_force_left_eV_per_angstrom": 0.215, "dopants": {"Gd": {"effective_coordination_number": 5.11, "oxygen_bond_angstrom": 2.267, "share_of_its_oxygens_on_Si": 0.68, "share_of_its_oxygens_on_Hf": 0.32}, "Sm": {"effective_coordination_number": 5.43, "oxygen_bond_angstrom": 2.328, "share_of_its_oxygens_on_Si": 0.6, "share_of_its_oxygens_on_Hf": 0.35}}, "Si_O_Si_bridges": 40, "oxygens_on_one_Si": 16, "O_O_bonds": 0}, "structure_from_the_learned_potentials": {"cell_angstrom": [10.5, 10.5, 29.0], "elements": "O O O Si O Si Si Si Si O O O Si O O Si O O Si O Si O O Si O Si O Si O Si O O O O O Si O O Si O Si O O O O O O Si O O O O O O O Si O Si Si Si Si O Si O O O O O Si O O O O Hf O Hf Hf O O O O O O O O O Hf Hf O O O Hf O Hf O O O O Hf O Hf O O O Hf O Hf Hf O O O O Hf Hf Hf O Hf Hf O Hf O O O Hf Hf Hf O O O Hf O Hf O O O O O O O O Hf O O O O Gd O O O O Gd O O Gd O O Sm O Gd Sm O Sm Sm O", "tags": "10100111100101111100001100001000111111010101001000010001111010110101010022122122122221112121112222212211211121221221111211112212122111212111122211111111111111111111", "positions_angstrom": [[3.065, 5.584, 9.86], [8.64, 5.703, 7.473], [2.181, 9.783, 9.11], [5.654, 4.928, 6.664], [6.681, 10.021, 8.773], [5.352, 0.408, 8.608], [0.613, 4.907, 11.905], [3.924, 6.584, 10.784], [1.757, 4.928, 9.183], [6.353, 4.644, 8.11], [8.553, 8.902, 7.355], [2.01, 4.581, 12.731], [1.719, 0.686, 8.454], [9.045, 1.834, 10.989], [7.644, 6.752, 12.586], [10.15, 0.737, 10.398], [4.423, 9.731, 7.958], [0.917, 1.464, 9.654], [2.967, 1.622, 5.885], [2.766, 3.223, 5.574], [8.082, 9.222, 8.852], [2.188, 3.916, 7.943], [7.972, 8.033, 10.018], [2.86, 3.257, 13.226], [8.873, 7.211, 5.326], [7.969, 4.474, 8.32], [9.904, 9.843, 5.314], [2.728, 4.519, 6.528], [7.313, 3.254, 12.219], [0.227, 0.651, 5.855], [0.451, 7.987, 6.696], [4.494, 1.259, 5.392], [3.238, 10.263, 11.66], [9.235, 10.223, 9.52], [8.356, 4.266, 9.892], [3.391, 8.764, 8.734], [5.298, 0.94, 12.537], [6.854, 9.32, 12.048], [8.563, 2.838, 5.932], [1.997, 2.668, 14.45], [8.208, 5.837, 5.903], [4.725, 1.097, 9.946], [2.876, 1.287, 7.479], [3.208, 2.432, 11.868], [8.455, 3.114, 7.546], [5.592, 3.574, 5.798], [0.368, 6.406, 12.372], [9.53, 8.482, 6.142], [0.432, 0.506, 7.471], [6.58, 5.996, 5.855], [1.726, 0.815, 5.193], [3.214, 7.267, 12.082], [4.114, 5.325, 6.789], [0.811, 6.047, 8.482], [7.326, 1.817, 5.517], [7.88, 8.107, 11.68], [4.732, 9.222, 14.626], [4.074, 1.106, 11.479], [4.791, 7.77, 15.413], [1.43, 6.865, 7.23], [10.358, 9.706, 12.972], [1.761, 5.754, 6.079], [8.617, 3.414, 11.271], [0.867, 4.354, 10.387], [8.563, 4.352, 5.247], [5.254, 5.893, 11.308], [5.712, 1.647, 7.631], [4.218, 8.005, 9.934], [5.797, 2.002, 6.06], [9.259, 8.617, 12.41], [2.737, 7.598, 7.86], [9.898, 2.016, 5.551], [8.183, 3.011, 21.994], [9.657, 10.01, 23.378], [6.986, 4.767, 20.251], [9.658, 3.01, 23.378], [1.819, 8.26, 22.275], [6.872, 8.283, 20.078], [0.453, 4.758, 23.746], [2.932, 6.51, 21.99], [2.982, 4.418, 16.765], [5.654, 6.512, 21.797], [8.512, 1.261, 23.807], [3.26, 4.76, 23.805], [8.181, 6.513, 21.994], [9.486, 8.167, 18.882], [5.85, 3.147, 19.604], [2.763, 8.312, 17.98], [0.452, 8.261, 23.749], [8.417, 6.141, 16.017], [5.652, 10.01, 21.797], [2.776, 1.234, 18.248], [4.561, 4.822, 19.997], [0.276, 6.445, 19.588], [0.406, 3.009, 21.79], [5.701, 1.26, 23.753], [2.935, 3.01, 21.99], [8.512, 8.262, 23.807], [4.406, 3.009, 23.38], [6.698, 1.231, 20.128], [7.07, 1.262, 22.282], [3.259, 1.261, 23.804], [7.122, 0.825, 15.106], [3.285, 7.706, 16.107], [7.071, 4.761, 22.28], [3.966, 9.971, 18.02], [5.882, 6.411, 19.721], [0.467, 9.92, 19.614], [0.403, 10.009, 21.791], [1.705, 4.975, 20.108], [0.404, 6.511, 21.792], [8.513, 4.763, 23.806], [7.628, 10.12, 19.586], [7.068, 8.262, 22.284], [1.822, 4.759, 22.275], [4.113, 6.956, 18.764], [3.104, 5.102, 18.713], [7.543, 4.485, 16.947], [1.367, 9.875, 17.83], [4.403, 10.01, 23.381], [7.434, 9.944, 17.629], [4.173, 1.679, 16.453], [1.587, 8.243, 20.048], [8.005, 7.776, 17.222], [1.82, 1.261, 22.274], [9.657, 6.511, 23.378], [0.634, 5.802, 15.033], [5.701, 4.76, 23.751], [1.768, 0.891, 20.015], [4.404, 6.509, 23.381], [5.656, 3.01, 21.796], [4.59, 3.52, 15.937], [6.506, 4.103, 15.277], [4.838, 6.584, 14.343], [3.259, 8.26, 23.803], [3.974, 2.466, 19.115], [0.452, 1.261, 23.746], [9.359, 3.205, 16.641], [9.766, 4.841, 18.936], [9.384, 0.698, 19.26], [9.709, 2.893, 18.651], [2.931, 10.011, 21.991], [8.181, 10.011, 21.994], [5.7, 8.26, 23.756], [0.346, 10.492, 11.653], [8.983, 0.309, 15.941], [1.093, 2.439, 17.804], [0.809, 8.738, 13.851], [8.98, 8.681, 15.713], [9.514, 0.322, 13.834], [2.122, 6.895, 13.901], [5.566, 4.085, 17.646], [4.264, 3.815, 13.872], [5.519, 10.428, 16.347], [7.132, 6.186, 18.144], [7.683, 2.956, 18.447], [0.951, 3.87, 15.911], [9.763, 4.047, 12.253], [4.689, 8.998, 12.428], [6.1, 5.087, 13.094], [1.581, 6.542, 18.072], [9.462, 6.998, 14.196], [7.366, 0.994, 12.916], [6.012, 8.046, 16.454]]}, "structure_after_r2SCAN": {"cell_angstrom": [10.5, 10.5, 29.0], "elements": "O O O Si O Si Si Si Si O O O Si O O Si O O Si O Si O O Si O Si O Si O Si O O O O O Si O O Si O Si O O O O O O Si O O O O O O O Si O Si Si Si Si O Si O O O O O Si O O O O Hf O Hf Hf O O O O O O O O O Hf Hf O O O Hf O Hf O O O O Hf O Hf O O O Hf O Hf Hf O O O O Hf Hf Hf O Hf Hf O Hf O O O Hf Hf Hf O O O Hf O Hf O O O O O O O O Hf O O O O Gd O O O O Gd O O Gd O O Sm O Gd Sm O Sm Sm O", "tags": "10100111100101111100001100001000111111010101001000010001111010110101010022122122122221112121112222212211211121221221111211112212122111212111122211111111111111111111", "positions_angstrom": [[3.01, 5.532, 9.826], [8.64, 5.703, 7.473], [2.189, 9.775, 9.069], [5.654, 4.928, 6.664], [6.681, 10.021, 8.773], [5.355, 0.386, 8.564], [0.511, 4.88, 11.801], [3.896, 6.543, 10.689], [1.704, 4.889, 9.164], [6.353, 4.644, 8.11], [8.553, 8.902, 7.355], [1.902, 4.532, 12.615], [1.719, 0.686, 8.454], [9.065, 1.831, 10.915], [7.559, 6.717, 12.438], [10.159, 0.711, 10.397], [4.435, 9.716, 7.894], [0.932, 1.437, 9.666], [2.967, 1.622, 5.885], [2.766, 3.223, 5.574], [8.082, 9.222, 8.852], [2.188, 3.916, 7.943], [7.962, 7.997, 9.948], [2.723, 3.153, 12.99], [8.873, 7.211, 5.326], [7.969, 4.474, 8.32], [9.904, 9.843, 5.314], [2.728, 4.519, 6.528], [7.252, 3.158, 12.101], [0.227, 0.651, 5.855], [0.451, 7.987, 6.696], [4.494, 1.259, 5.392], [3.104, 10.296, 11.524], [9.242, 10.197, 9.523], [8.35, 4.275, 9.881], [3.4, 8.771, 8.692], [5.145, 0.922, 12.505], [6.729, 9.269, 11.911], [8.563, 2.838, 5.932], [1.807, 2.394, 14.058], [8.208, 5.837, 5.903], [4.728, 1.052, 9.893], [2.876, 1.287, 7.479], [3.154, 2.475, 11.581], [8.455, 3.114, 7.546], [5.592, 3.574, 5.798], [0.289, 6.398, 12.175], [9.53, 8.482, 6.142], [0.432, 0.506, 7.471], [6.58, 5.996, 5.855], [1.726, 0.815, 5.193], [3.144, 7.195, 11.966], [4.114, 5.325, 6.789], [0.811, 6.047, 8.482], [7.326, 1.817, 5.517], [7.804, 8.09, 11.59], [4.475, 8.979, 14.484], [3.994, 1.104, 11.368], [4.544, 7.531, 15.273], [1.43, 6.865, 7.23], [10.288, 9.671, 12.987], [1.761, 5.754, 6.079], [8.58, 3.366, 11.217], [0.764, 4.278, 10.307], [8.563, 4.352, 5.247], [5.232, 5.851, 11.159], [5.712, 1.647, 7.631], [4.213, 7.997, 9.886], [5.797, 2.002, 6.06], [9.132, 8.667, 12.361], [2.737, 7.598, 7.86], [9.898, 2.016, 5.551], [7.826, 2.67, 21.666], [9.3, 9.669, 23.05], [6.64, 4.442, 19.951], [9.301, 2.669, 23.05], [1.462, 7.919, 21.947], [6.547, 7.932, 19.782], [0.095, 4.417, 23.418], [2.575, 6.169, 21.663], [2.762, 4.125, 16.517], [5.296, 6.171, 21.469], [8.154, 0.92, 23.479], [2.903, 4.419, 23.477], [7.824, 6.172, 21.667], [9.179, 7.907, 18.714], [5.566, 2.794, 19.324], [2.445, 8.034, 17.774], [0.095, 7.92, 23.421], [8.122, 5.864, 15.789], [5.295, 9.669, 21.47], [2.478, 0.913, 17.987], [4.228, 4.473, 19.63], [-0.054, 6.137, 19.29], [0.049, 2.668, 21.462], [5.343, 0.918, 23.426], [2.577, 2.669, 21.662], [8.155, 7.921, 23.479], [4.049, 2.668, 23.053], [6.423, 0.88, 19.832], [6.712, 0.92, 21.954], [2.902, 0.92, 23.476], [6.961, 0.634, 15.073], [3.03, 7.466, 15.932], [6.714, 4.42, 21.953], [3.636, 9.67, 17.8], [5.541, 6.072, 19.42], [0.146, 9.606, 19.319], [0.046, 9.668, 21.464], [1.34, 4.656, 19.797], [0.047, 6.17, 21.464], [8.156, 4.422, 23.478], [7.36, 9.759, 19.367], [6.71, 7.92, 21.956], [1.464, 4.417, 21.947], [3.787, 6.664, 18.502], [2.75, 4.849, 18.42], [7.324, 4.17, 16.75], [1.041, 9.577, 17.548], [4.046, 9.668, 23.054], [7.135, 9.604, 17.448], [3.835, 1.402, 16.195], [1.283, 7.932, 19.749], [7.701, 7.482, 17.02], [1.463, 0.919, 21.947], [9.3, 6.17, 23.05], [0.49, 5.609, 14.843], [5.344, 4.418, 23.423], [1.434, 0.58, 19.735], [4.047, 6.168, 23.053], [5.298, 2.668, 21.469], [4.374, 3.222, 15.726], [6.319, 3.746, 15.088], [4.606, 6.328, 14.24], [2.902, 7.919, 23.475], [3.758, 2.025, 18.852], [0.094, 0.92, 23.418], [9.08, 2.848, 16.416], [9.44, 4.579, 18.57], [9.096, 0.381, 18.885], [9.466, 2.605, 18.416], [2.574, 9.669, 21.663], [7.823, 9.67, 21.666], [5.342, 7.919, 23.428], [0.291, 10.491, 11.69], [8.823, 0.12, 16.026], [0.82, 2.143, 17.55], [0.721, 8.642, 13.804], [8.791, 8.457, 15.666], [9.478, 0.248, 13.919], [2.021, 6.781, 13.798], [5.365, 3.709, 17.402], [4.088, 3.659, 13.721], [5.28, 10.199, 16.179], [6.834, 5.871, 17.894], [7.46, 2.64, 18.251], [0.673, 3.555, 15.569], [9.676, 4.032, 12.241], [4.549, 8.977, 12.272], [6.027, 4.972, 13.0], [1.252, 6.264, 17.786], [9.314, 6.873, 14.073], [7.297, 0.913, 12.892], [5.76, 7.781, 16.3]]}, "notes_on_the_results": {"known_limit": "Where our DFT code holds a lanthanide's 4f shell in the core, it uses pslibrary's PAW files with an added f projector. That projector was set by agreement with VASP, so a repeat in VASP isn't wholly independent. "}, "run_times": ["melt and quench of 2 cells with the learned potential PET-MAD, 64 runs (164 atoms): 3,923 to 6,856 s each on 4 vCPUs (AMD EPYC).", "r²SCAN relaxation in VASP, 127 runs (164 atoms): 1,276 to 7,498 s each on 16 vCPUs (AMD EPYC, Intel Xeon).", "HSE06 single point in VASP, 4 runs (164 atoms): 1,474 to 2,266 s each on 16 vCPUs (AMD EPYC)."]}